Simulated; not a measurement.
{"property": "binding of a point defect to a dislocation", "host": "ZnS", "host_structure": "zinc-blende", "dislocation": "perfect screw dislocation", "burgers_vector": "1/2⟨110⟩, 3.81 Å long", "line": "⟨110⟩", "form": "shuffle set, in the middle of a six-membered ring (rings as seen along the line)", "defect": "Cl in place of S", "series": ["Substitutes for S, and its vacancy, at the perfect screw dislocation (shuffle set) in ZnS, by defect", "Cl in place of S at the dislocations of ZnS, by dislocation"], "definition": "The defect's energy in the perfect crystal less that at its best place found at the core, each over the same cell without it, so that a positive value means attraction. The defect is defined by the atoms added and removed, and may take any shape. The main value has the Fermi level at the middle of each method's own gap, and on each side the charge that HSE06 makes stable there, among those found. The cores' own bands keep their filling.", "cell": "A periodic cell of 576 atoms, 15.2 Å long along the line, has two straight dislocations of opposite sign. Each lies 19 Å from the nearest other, and the cell was strained to cancel its mean stress, except along the line. They were begun undissociated, and the cell is too small for widely split partials. One dislocation takes the defect.", "method": "Plane-wave PAW DFT in our DFT code, at 0 K, with no vibrations or spin–orbit coupling. Every run has a cutoff of 330 eV (the middle of its fade, and below the program's default for many elements) and Gaussian smearing of 0.01 eV. r²SCAN relaxed the structures, at its own lattice. The values in HSE06 and a dielectric-dependent r²SCAN hybrid (18.4% exact exchange, which is 1/ε∞ in r²SCAN) are single points on those. Each supercell's energy follows our DFT code's search for lower electronic states, magnetic ones included. The reference is a perfect supercell of 576 atoms with the same length along the line. Forces are under 0.02 eV/Å, at the k-point (¼, ¼, ¼). Charged cells have Kumagai and Oba's correction, with r²SCAN's static permittivity (a mean of 8.5), and the two cells are aligned by the potential at the atoms farthest from the cores. A charge counts only where our own test finds its carriers bound to the defect, and not spread through the cell or along a core. A carrier that only a hybrid's own relaxation would trap is missed.", "search": "At the core the learned potential PET-MAD made 56 relaxations, from unlike sites and from random leaps. At each charge of the main search another learned potential relaxed 34 starts. DFT relaxed 18 structures: the lowest of those and some sites picked for their strain or bonding, and at other charges its own lowest and some with a bond opened. The perfect crystal was searched likewise, with 8 in DFT.", "known_errors": "This kind of calculation missed its small check against measurements. In Si, r²SCAN binds neutral O 44% and neutral B 90% more strongly than measured, and neutral Au 53% more weakly, though measurements average over sites. A weaker check of sites, mostly against images of nitride alloys, passed with 9 of 10: in eight cases in GaN, AlN and diamond (four from one experiment) r²SCAN puts the solute on the observed side of the core, as its size alone would, and in GaN it picks the dislocation that gathers more Al, but not the one that gathers more Mg. Binding energies in other hosts, and the charge levels, are unchecked. In 15 repeats, a cell with 1.8 times the atoms changed r²SCAN's binding by 0.025 eV (3%) on average, and by up to 0.08 eV (20%) for a charged dopant in GaAs. In 5, a longer line changed it by 0.016 eV (1%) on average. In 29 random cases, two searches from different seeds, one twice as wide and neither with exchanges of atoms, gave main values within 0.05 eV in 25. For a vacancy and an interstitial in SiC they differed by 0.6 and 0.7 eV (19 and 66%). In 6 cases the energy at some charge differed by over 0.1 eV, so the other charges and the levels are less sure. On 67 bindings in 14 semiconductors, r²SCAN in VASP differed by 0.024 eV (2%) on average, and at most by 0.18 eV (43%), for Cu in InP. That leaves out five in which VASP ended in another spin state, and those in which it gave no value. In 58 tests of r²SCAN, PBEsol and RPBE on small cells, these settings gave forces within 0.5% of those at 600 eV with the default cores.", "doubts": ["Some of these results are doubtful; see the notes after them."], "charge": {"at_the_core": 1, "in_the_perfect_crystal": 1}, "binding_energy_eV": {"r²SCAN": 0.6, "HSE06": 0.44, "dielectric-dependent r²SCAN hybrid": 0.57}, "agreement": "All find attraction. They span 0.16 eV, or 30% of their mean size.", "by_charge": {"+1": {"r²SCAN at the core": "3 Zn at 2.42–2.44 Å, 0.0 μB", "r²SCAN in the perfect crystal": "4 Zn at 2.56–2.58 Å, 0.0 μB", "binding_eV": {"r²SCAN": 0.6, "HSE06": 0.44}}, "0": {"r²SCAN at the core": "3 Zn at 2.35–2.54 Å, 1.0 μB, and metastable, as freeing carriers to a band gains 0.11 eV", "r²SCAN in the perfect crystal": "leaves electrons in a band"}, "−1": {"r²SCAN at the core": "3 Zn at 2.39–2.49 Å, 0.0 μB", "r²SCAN in the perfect crystal": "3 Zn at 2.31–2.67 Å, 0.0 μB, and metastable, as freeing carriers to a band gains 0.26 eV"}, "−3": {"r²SCAN at the core": "leaves electrons in a band", "r²SCAN in the perfect crystal": "leaves electrons in a band"}}, "charge_levels": {"about": "Transitions between the charges that count, in eV above the perfect crystal's valence edge, so with no shallow, hydrogen-like ones. HSE06 has only the charges that r²SCAN makes stable in or near its gap, at the core or in the crystal. The core's are given only within the window in which the clean core stays neutral, as judged by the clean array's bands and by opening a bond to trap two carriers. Here it's narrowed by a deeper trap, which separate runs found by relaxing a guest's charged form without the guest.", "r²SCAN": {"crystal's_gap": 2.71, "in_the_perfect_crystal": "none found", "window": [0.12, 2.52], "at_the_core": {"+1/−1": 2.32}, "binding_eV_with_the_Fermi_level_at_the_window's_ends": [0.6, 0.99]}, "HSE06": {"crystal's_gap": 3.38, "in_the_perfect_crystal": "none found", "window": [0.43, 3.19], "at_the_core": {"+1/−1": 2.84}, "binding_eV_with_the_Fermi_level_at_the_window's_ends": [0.44, 1.14]}}, "by_place": {"about": "r²SCAN's binding at each unlike place that it relaxed, with the charge +1 there and in the perfect crystal.", "columns": ["x from the core's middle (Å)", "y", "the clean site's volume (% over the crystal's)", "nearest atoms", "binding (eV)"], "rows": [[2.7, -1.9, -2.6, "3 Zn at 2.42–2.44 Å", 0.6], [-0.6, -1.8, 0.5, "3 Zn at 2.35–2.55 Å", 0.5], [1.5, 1.2, 0.3, "3 Zn at 2.36–2.58 Å", 0.5], [-2.1, 1.6, 1.0, "3 Zn at 2.44–2.78 Å", 0.42], [-0.6, -1.8, 0.5, "3 Zn at 2.26–2.57 Å", 0.39], [-10.9, 7.6, 0.0, "4 Zn at 2.54–2.59 Å", 0.01, "between the dislocations"]]}, "structures_in_r²SCAN": {"about": "Of the main states. Atoms are given in Å from the guest, with z along the line, and at the core y normal to {111}. The crystal's nearest neighbours are 2.33 Å apart. A Löwdin charge depends on its basis, and suits only a comparison of the two places.", "clean_core": {"period_ang": 3.81, "in_7.62_ang_of_line": {"rings_of_3_4_5_or_7_atoms": {}, "atoms_without_their_four_usual_neighbours": {}}, "shortest_and_longest_bonds_ang": {"Zn–S": [2.28, 2.53]}, "least_and_greatest_bond_angle_deg": [91, 132]}, "at_the_core": {"ang_from_the_core's_middle": 3.3, "clean_site's_Voronoi_volume_percent_over_the_crystal's": -2.6, "clean_site's_neighbours": {"Zn": 4}, "electron's_potential_energy_at_the_clean_site_over_the_far_atoms'_eV": 0.08, "nearest_atoms": "3 Zn at 2.42–2.44 Å", "ang_off_its_site": 0.21, "host_atoms_that_moved_over_0.3_bonds": 5, "Lowdin_charge_e": -0.62, "moment_added_to_the_cell_muB": 0.0, "charge_correction_eV": 0.08, "atoms": ["Cl 0.00 0.00 0.00", "Zn -0.07 -2.41 -0.25", "Zn 2.21 0.98 0.27", "Zn -1.37 0.95 -1.78", "S -3.10 0.19 1.17", "S -1.41 3.15 -0.91", "S 1.02 -2.96 1.71", "S 3.18 0.15 -1.67", "S -0.09 0.11 -3.63", "Zn -1.92 0.96 2.97", "S -2.29 -2.95 -0.58", "S 1.88 3.23 0.74", "S 3.17 0.14 2.17", "S 1.06 -3.01 -2.14", "S -0.06 0.12 4.05", "Zn -3.35 -2.10 1.31"]}, "in_the_perfect_crystal": {"nearest_atoms": "4 Zn at 2.56–2.58 Å", "ang_off_its_site": 0.0, "host_atoms_that_moved_over_0.3_bonds": 0, "Lowdin_charge_e": -0.64, "moment_added_to_the_cell_muB": 0.0, "charge_correction_eV": 0.09, "atoms": ["Cl 0.00 0.00 0.00", "Zn -1.21 0.86 2.09", "Zn -1.21 0.86 -2.10", "Zn 0.00 -2.57 0.00", "Zn 2.43 0.86 0.00", "S -3.31 -0.01 1.90", "S 0.01 -0.01 -3.82", "S -1.10 3.13 -1.90", "S -1.10 3.13 1.90", "S 0.01 -0.01 3.82", "S 1.11 -3.11 1.92", "S 1.11 -3.11 -1.92", "S -3.32 -0.01 -1.90", "S 3.31 -0.01 -1.92", "S -2.22 -3.11 0.00", "S 2.20 3.13 0.00", "S 3.31 -0.01 1.92"]}}, "notes_on_the_results": {"doubts": ["Atoms over two bonds from the defect moved by up to 0.9 Å, so the core has shifted or been rebuilt, and the value holds for one defect in each 15 Å of line."]}, "run_times": ["r²SCAN relaxation of the host alone in the dipole's cell, with a search for lower electronic states, in our DFT code (576 atoms): 40 s on one H100.", "a search of a defect's sites and shapes, with the learned potential PET-MAD, 2 runs (576 atoms): 147 to 164 s each on 16 vCPUs (AMD EPYC, Intel Xeon).", "r²SCAN relaxation of the defect in the dipole's cell, with a search for lower electronic states, in our DFT code, 18 runs (576 atoms): 40 to 116 s each on one H100.", "relaxations with a learned potential, and not DFT, 8 runs (576 atoms): 4 to 8 s each on one shared H100.", "r²SCAN relaxation of the host after the guest has left, in the dipole's cell, with a search for lower electronic states, in our DFT code, 6 runs (576 atoms): 41 to 59 s each on one H100.", "HSE06 single point of the defect in the dipole's cell, with a search for lower electronic states, in our DFT code, 2 runs (576 atoms): 92 s each on one H100.", "HSE06 single point of the host alone in the dipole's cell, with a search for lower electronic states, in our DFT code (576 atoms): 89 s on one H100.", "r²SCAN relaxation of carriers that the clean core traps, in the dipole's cell, with a search for lower electronic states, in our DFT code, 2 runs (576 atoms): 45 to 57 s each on one H100.", "dielectric-dependent r²SCAN hybrid single point of the defect in the dipole's cell, with a search for lower electronic states, in our DFT code (576 atoms): 135 s on one H100.", "dielectric-dependent r²SCAN hybrid single point of the host alone in the dipole's cell, with a search for lower electronic states, in our DFT code (576 atoms): 123 s on one H100.", "r²SCAN relaxation of the host alone in the perfect supercell, with a search for lower electronic states, in our DFT code (576 atoms): 36 s on one H100.", "r²SCAN relaxation of the defect in the perfect supercell, with a search for lower electronic states, in our DFT code, 8 runs (576 atoms): 39 to 85 s each on one H100.", "HSE06 single point of the defect in the perfect supercell, with a search for lower electronic states, in our DFT code, 2 runs (576 atoms): 88 to 94 s each on one H100.", "HSE06 single point of the host alone in the perfect supercell, with a search for lower electronic states, in our DFT code (576 atoms): 92 s on one H100.", "dielectric-dependent r²SCAN hybrid single point of the defect in the perfect supercell, with a search for lower electronic states, in our DFT code (576 atoms): 127 s on one H100.", "dielectric-dependent r²SCAN hybrid single point of the host alone in the perfect supercell, with a search for lower electronic states, in our DFT code (576 atoms): 130 s on one H100."]}